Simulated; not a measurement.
{"formula": "ZnRuTeO6", "space_group": "P4_2nm", "property": "band gap", "method": {"name": "HSE06, without phonons or spin–orbit coupling", "program": "dft", "known_error": "In our one test on a magnet of a 4d or 5d metal HSE06's gap was about 2 eV wider than the measured one, and in 44 magnetic insulators of 3d metals it missed by 0.7 eV on average."}, "notes": ["Whether the gap is direct is judged in the zone of the magnetic cell, which is twice as large as the crystal's primitive cell and folds its bands.", "Spin–orbit coupling, which is left out, may change this gap.", "The remaining notes are on the crystal's structure and ground state.", "The magnetic orders were compared without spin–orbit coupling, which is strong on Ru, and can change which is lowest.", "r²SCAN can choose the wrong magnetic order, or give one to a crystal that really has none."], "structure": {"cell": {"a": 4.601, "c": 9.289}, "sites": [["Zn", "2a", 0, 0, 0], ["Ru", "2a", 0, 0, 0.3343], ["Te", "2a", 0, 0, 0.6668], ["O", "4c", 0.1886, 0.1886, 0.4999], ["O", "4c", 0.198, 0.198, 0.8246], ["O", "4c", 0.2016, 0.2016, 0.168]], "relaxed_in": "r²SCAN", "starting_structure": "a calculated one from the Alexandria database"}, "values": {"band_gap_eV": 2.25, "gap_type": "indirect", "least_direct_gap_eV": 2.33, "band_gap_with_spin_orbit_eV": null}, "ground_state": {"method": "r²SCAN", "program": "dft", "energy_above_hull_meV_per_atom": 0, "band_gap_eV": 0.84, "band_gap_with_spin_orbit_eV": 0.83, "magnetic_order": "antiferromagnetic"}, "notes_on_the_results": {"notes": ["HSE06 with spin–orbit coupling isn't set up here for magnets. The change that the coupling makes in r²SCAN would leave a gap of 2.24 eV, but what it does to this partly filled shell there needn't hold in HSE06."]}, "run_times": {"this_property": ["HSE06 single point with band energies (36 atoms, 32 k-points, bands at 6 k-points, spin-polarised): 3.4 min on 32 vCPUs (AMD EPYC)."]}}